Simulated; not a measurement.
{"formula": "Ti2Mo4Sn3C3", "space_group": "C2/c", "property": "plasma frequency and Fermi velocity", "method": {"name": "r²SCAN", "program": "The DFT code and BoltzTraP2 26.3.1", "known_error": "In our tests on 28 metals, its plasma frequencies missed the measured ones by 13% in the median and were mostly too high, most of all in the magnets Fe and FeSn, at 1.7 and 2.6 times the measured."}, "notes": ["BoltzTraP2 interpolated the bands from 3383 irreducible k-points. The sums over the Fermi surface are at 300 K, without spin–orbit coupling. The plasma frequency is Drude's, unscreened. All electrons are taken to have one mean free path λ, which isn't calculated. Correlations that make electrons heavier are left out.", "The remaining notes are on the crystal's structure and ground state.", "r²SCAN puts grey tin, the reference for Sn, about 0.1 eV per atom too far below white tin, the metal (against the real difference in Mehl et al., arXiv:2010.07168). So a metal's formation energy can be about 0.1 eV too high for each Sn atom, as our fit to measured intermetallics also finds, with a wide scatter. That changes its energy above the hull only where elemental Sn is a competing phase."], "values": {"plasma_frequency_eV": 3.18, "rms_fermi_velocity_1e5_m_per_s": 3.07, "resistivity_times_mean_free_path_1e-16_ohm_m2": 16.6, "lowest_plasma_frequency_eV": 2.62, "highest_plasma_frequency_eV": 3.48, "resistivity_times_mean_free_path_along_best_axis_1e-16_ohm_m2": 14.0, "resistivity_times_mean_free_path_along_worst_axis_1e-16_ohm_m2": 23.6}, "structure": {"cell": {"a": 9.549, "b": 5.531, "c": 13.791, "beta": 103.32}, "sites": [["Ti", "8f", 0.0571, 0.0842, 0.9156], ["Mo", "8f", 0.1098, 0.4183, 0.0783], ["Mo", "8f", 0.2234, 0.4152, 0.4217], ["Sn", "4e", 0, 0.5716, 0.25], ["Sn", "8f", 0.1724, 0.0892, 0.249], ["C", "4c", 0.25, 0.25, 0], ["C", "8f", 0.0806, 0.2436, 0.4998]], "relaxed_in": "r²SCAN", "starting_structure": "a calculated one from the Open Quantum Materials Database"}, "ground_state": {"method": "r²SCAN", "program": "dft", "energy_above_hull_meV_per_atom": 101, "magnetic_order": "none"}, "notes_on_the_results": {"notes": ["The plasma frequency is 3.48 eV along a, 3.37 along b and 2.62 normal to the ab plane, with a root mean square of 3.18. On their own k-mesh, these sums have 0.61 states per eV and atom at the Fermi level.", "The resistivity times λ is 14.0 × 10⁻¹⁶ Ω m² along a, 15.0 along b and 23.6 normal to the ab plane, with a harmonic mean of 16.6."]}, "run_times": {"this_property": ["r²SCAN single point with band energies, 13 runs (24 atoms, 144 k-points): from 37 s (bands at 70 k-points) to 3.5 min (bands at 320 k-points) on 16 vCPUs, summing to 20 min.", "BoltzTraP2, band interpolation and Boltzmann transport, 4 runs (24 atoms, 14 bands): from 2 s (70 irreducible k-points) to 10 s (1,214 irreducible k-points) on 4 vCPUs (AMD EPYC), summing to 18 s.", "BoltzTraP2, band interpolation and Boltzmann transport (24 atoms, 14 bands, 3,383 irreducible k-points): 31 s on 32 vCPUs (AMD EPYC).", "Together these used 5.5 vCPU-hours."]}}